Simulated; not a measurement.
{"formula": "CuTi2Se4", "space_group": "C2/m", "property": "electric field gradients and quadrupole couplings", "method": {"name": "r²SCAN", "program": "dft", "known_error": "In our tests on 74 crystals, none a known magnet or with a U, 83 quadrupole couplings lay typically 10% from the measured ones, but small ones can be far off, and in four salts with nearly degenerate d orbitals Fe's Mössbauer splittings were mostly 1.6 to 3 times too large."}, "notes": ["The gradients are for atoms at rest. Vzz is the tensor's principal value of largest size. A coupling is the size of eQVzz/h, for the isotope's tabulated quadrupole moment Q (Stone, IAEA, INDC(NDS)-0833, 2021). A site's number counts its element's sites in the structure's order.", "The gradients are those of the magnetic state, whose order, uneven filling of the orbitals or slight distortion can give a site a gradient or an asymmetry that the structure's symmetry forbids. Where it makes a site's atoms differ, the largest is given. An NQR line leaves out the hyperfine field of that order, which would split it.", "The remaining notes are on the crystal's structure and ground state.", "Without a U, r²SCAN can turn an insulating sulfide or selenide with moments into a metal, as r²SCAN did GaV₄S₈ in our tests, though most such metals had no gap in HSE06 either."], "caution": "Some of these results are doubtful; see the notes after them.", "values": {"sites": {"Cu": {"Vzz_1e21_V_per_m2": 0.88, "asymmetry": 0.03, "Vzz_axis": "along a", "isotope": "63Cu", "quadrupole_coupling_size_MHz": 4.68, "highest_NQR_line_MHz": 2.34}, "Ti": {"Vzz_1e21_V_per_m2": -1.77, "asymmetry": 0.03, "isotope": "49Ti", "quadrupole_coupling_size_MHz": 10.6, "highest_NQR_line_MHz": 2.26}, "Se1": {"Vzz_1e21_V_per_m2": 6.78, "asymmetry": 0.21}, "Se2": {"Vzz_1e21_V_per_m2": -6.8, "asymmetry": 0.27}}}, "structure": {"cell": {"a": 13.662, "b": 3.611, "c": 6.237, "beta": 116.99}, "sites": [["Cu", "2a", 0, 0, 0], ["Ti", "4i", 0.2499, 0, 0.2374], ["Se", "4i", 0.1227, 0, 0.7858], ["Se", "4i", 0.3736, 0, 0.704]], "relaxed_in": "r²SCAN", "starting_structure": "a calculated one from the Alexandria database"}, "ground_state": {"method": "r²SCAN", "program": "dft", "energy_above_hull_meV_per_atom": 41, "magnetic_order": "antiferromagnetic", "kind_of_order_is_decided_in_this_method": false}, "notes_on_the_results": {"notes": ["By Löwdin's projections, Cu's d orbitals hold 9.76 electrons, and dxy + dx²−y² − (dxz + dyz)/2 − dz² is +0.04, with z along the axis of Vzz. These counts move charge from anions to cations, so they compare only between sites with like neighbours, and to about 0.03 electron. A positive imbalance makes Vzz more positive, but uneven p orbitals, which aren't counted, often outweigh it.", "At Ti, Se1 and Se2, a coarser mesh of k-points may change the gradient by up to a quarter, or by 0.04 × 10²¹ V/m² where it is small.", "The remaining notes are on the crystal's structure and ground state.", "Another structure of this formula, one built by analogy with a form of CuTi₂S₄, in space group Fd-3m, lies 37 meV per atom below the crystal.", "The magnetic order is undecided, since the lowest states are too close to rank with confidence. DFT often gives a metal weak moments that the real one lacks, so this one's may not be real."]}, "run_times": {"this_property": ["r²SCAN single point with electric field gradients, 2 runs (14 atoms, spin-polarised): 80 s (324 k-points) and 2.2 min (660 k-points) on 16 vCPUs (AMD EPYC).", "r²SCAN single point (14 atoms, 324 k-points, spin-polarised): 93 s on 16 vCPUs (AMD EPYC).", "Together these used 81 vCPU-minutes."]}}